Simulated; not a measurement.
{"formula": "CmSb5O12", "space_group": "R-3m", "property": "relaxed structure and formation energy", "method": {"name": "r²SCAN", "program": "dft", "known_error": "On compounds of Pa to Cm in our tests, with or without rVV10, it missed over 50 measured formation enthalpies by 0.07 to 0.08 eV per atom and 147 volumes by 2.2% on average."}, "notes": ["DFT took every step of the relaxation. No distortion of lower symmetry was looked for, except any that an order of spins or orbitals brings, so the crystal may be unstable against one.", "The values with spin–orbit coupling rest on a further run, with no atom moved and the spins started along c. All the others leave it out. With Pa to Cm we haven't tested the coupling's effect on the formation energy against measurement, and it can differ much between functionals and between programs.", "The hull is built from a list of measured and predicted phases of these elements, in the same method. Most of those were relaxed by a learned potential and then loosely by DFT, which in a few left the potential's cell as it was.", "In our tests the cohesive energies of Th to Cm missed by up to 1 eV per atom.", "The density takes Cm's mass number as 247.", "A label such as Sb1 counts that element's sites, in the structure's order.", "Our list of phases has no other structure of this formula, so none was compared.", "Nearly all the compounds of Cm from which the hull is built are copies of like elements' compounds, so a missing competing phase is likelier than usual.", "Curium has no stable isotope, so this crystal is radioactive.", "The gap in r²SCAN is typically 20 to 30% too narrow, by our tests.", "With spin–orbit coupling a gap in r²SCAN is usually too narrow, so it needn't be nearer the real one than the gap without.", "r²SCAN can choose the wrong magnetic order, or give one to a crystal that really has none."], "caution": "Some of these results are doubtful; see the notes after them.", "values": {"formation_energy_eV_per_atom": -1.821, "energy_above_hull_meV_per_atom": 5, "cohesive_energy_eV_per_atom": 4.63, "band_gap_eV": 3.79, "gap_is_direct": false, "least_direct_gap_eV": 3.89, "density_g_per_cm3": 6.96, "volume_Å3_per_atom": 13.88, "magnetic_order": "ferromagnetic", "kind_of_order_is_decided_in_this_method": false, "net_moment_μB_per_formula_unit": 7.0, "formation_energy_with_spin_orbit_eV_per_atom": -1.803, "band_gap_with_spin_orbit_eV": 3.41, "dimensions_of_bonding": 3, "is_polar": false, "nearest_neighbours_Å": {"Sb–O": 1.98, "Cm–O": 2.66}, "neighbours": {"Cm": "12 O (6 at 2.66 and 6 at 2.67 Å) [CmO₁₂ icosahedron]", "Sb1": "3 O at 1.98 Å [SbO₃ trigonal pyramid]", "Sb2": "6 O at 1.98 Å [SbO₆ octahedron, angles 83 to 97°]", "O1": "2 Sb at 1.98 Å (135° apart) and 1 Cm at 2.67 Å", "O2": "2 Sb at 1.98 Å (135° apart) and 1 Cm at 2.66 Å"}, "shortest_distances_of_other_pairs_Å": {"Cm–Sb": 3.43, "Sb–Sb": 3.65}, "lowest_mixture_of_other_formulas": [{"formula": "SbO2", "space_group": "C2/c", "share_of_atoms": 0.667, "formation_energy_eV_per_atom": -1.499, "structure_is_from": "the Materials Project"}, {"formula": "CmSbO4", "space_group": "P2_1/c", "share_of_atoms": 0.333, "formation_energy_eV_per_atom": -2.48, "structure_is_by_analogy": true}], "energy_above_that_mixture_meV_per_atom": 5}, "structure": {"cell": {"a": 7.291, "c": 16.285}, "sites": [["Cm", "3a", 0, 0, 0], ["Sb", "6c", 0, 0, 0.3505], ["Sb", "9d", 0.5, 0, 0.5], ["O", "18h", 0.1244, 0.8756, 0.1325], ["O", "18h", 0.1321, 0.8679, 0.715]], "relaxed_in": "r²SCAN", "before_relaxation": {"source": "a guess, made by putting other elements into another crystal's structure, with its cell estimated from like compounds, by learned potentials and a fit to DFT's volumes", "space_group": "R-3m", "cell": {"a": 7.258, "c": 16.461}, "sites": [["Cm", "3a", 0, 0, 0], ["Sb", "6c", 0, 0, 0.35], ["Sb", "9d", 0.5, 0, 0.5], ["O", "18h", 0.1251, 0.8749, 0.1305], ["O", "18h", 0.133, 0.867, 0.7151]]}}, "notes_on_the_results": {"notes": ["Another state ties with parallel spins, which are shown by convention.", "The lowest orders that were compared lie within 1 meV per magnetic atom of each other, so in this method the crystal would order only below about 10 K, if at all, unless other pairs of spins couple more strongly.", "Through its 12 O, Cm shares faces with 6 Sb, and corners with 6 Sb. Through its 3 O, Sb1 shares corners with 3 Cm and 3 Sb (Sb–O–Sb 135°). Through its 6 O, Sb2 shares faces with 2 Cm, and corners with 6 Sb (Sb–O–Sb 135°).", "The formation energy is relative to antiferromagnetic distorted double hcp Cm, rhombohedral Sb and O₂ molecules.", "The relaxed crystal is itself among the listed phases, one built by analogy with a form of LaSb₅O₁₂.", "The magnetic order is undecided, since the lowest states are too close to rank with confidence.", "The band gap is indirect, from the zone-boundary point k = (0, 0.5, 1) to the zone-boundary point k = (0.5, 0, 0.5). Both edges of the gap belong to the majority spin. The least direct gap within one spin lies at the zone-boundary point k = (0.5, 0, 0.5). Here k is in the reciprocal axes of the conventional cell."]}, "run_times": {"relaxation_and_ground_state": ["r²SCAN single point, 4 runs (spin-polarised): from 21 s (18 atoms, 3×3×3 k-mesh, light settings) to 52 s (36 atoms, 16 k-points, light settings) on 4 vCPUs (Intel Xeon), summing to 2.4 min.", "r²SCAN single point, 5 runs (spin-polarised): from 25 s (18 atoms, 175 k-points) to 2.7 min (36 atoms, 108 k-points) on 16 vCPUs (Intel Xeon), summing to 4.7 min.", "r²SCAN relaxation (18 atoms, 50 k-points, spin-polarised, 5 steps): 52 s on 16 vCPUs (Intel Xeon).", "r²SCAN single point with band energies, 2 runs (18 atoms, 6×6×6 k-mesh, spin-polarised): 46 s (bands at 32 k-points) and 79 s (bands at 19 k-points) on 16 vCPUs (Intel Xeon).", "r²SCAN single point with band energies (18 atoms, 3×3×3 k-mesh, bands at 10 k-points, spin-polarised): 29 s on 4 vCPUs (Intel Xeon).", "r²SCAN+SOC single point with band energies, 2 runs (18 atoms, 3×3×3 k-mesh): 63 s (bands at 10 k-points) and 6.7 min (with a search for the band edges over many further k-points) on 16 vCPUs (Intel Xeon).", "Together these used 4.3 vCPU-hours."]}}